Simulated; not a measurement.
{"series": "N atoms in place of O in amorphous In–Ga–Zn oxides with In:Ga = 2:1", "what_changes": "Zn's share of the cations, and the rate of cooling where the members' names differ in it", "about": "These values are gathered from the members' own records, and the series may have further members that aren't given here. A pair of members is compared in the methods that have both. The methods disagree on it if two put it in opposite orders, each by more than any stated margin, and it's otherwise too close to tell if one is within that margin. Signs are counted likewise. A percentage is null where the mean size is within the margin. Agreement between methods doesn't show that they're right.", "quantities": [{"quantity": "the mean over sites of the level (+1/−1) from the conduction edge, in eV", "methods_and_checks": ["Plane-wave PAW DFT in our DFT code, in periodic amorphous cells of about 72 metal atoms that a learned potential quenched and r²SCAN relaxed. r²SCAN found the structures, and the hybrids are single points there. DD-PBE0 has 1/ε∞ of exact exchange, and HISS is a double range-separated hybrid. Each site is an O that was chosen at random, apart from its cell's others. \"HSE06, relaxed\" is no single point, but has each structure converged again in HSE06. At each charge DFT relaxed starting structures about the site. Where a first round of those gave a form of the wanted sort, with an even number of electrons, a learned potential proposed more. The lowest form of that sort was taken, which needn't be the lowest in the cell. Where hops were searched, it then settled, step by step, into any lower minimum that it reaches with its charge kept, either over less than 0.2 eV or, if that minimum is no hop away, by a way no higher than its lowest hop. The film wasn't annealed about it. At −1 it's the ion N³⁻ at the chosen O's site, or within 2.5 Å of it. At 0 that N has one hole, and at +1 it's bonded to a neighbouring O, wherever the two then lie. A lone N with two holes, or one that is bonded to several O, wasn't searched. A single hole counts as trapped if two atoms have at least 0.45 of its spin in r²SCAN, by Hirshfeld's moments. r²SCAN tends to spread a hole, and to distort the film too little about it. It may find none where a hybrid would, and the hybrids' single points may bind one too weakly. That, or a missed form, would make the correlation energy U too low. A formation energy has the Fermi level at the same method's conduction edge, counts N from ½N₂ and O from ½O₂ at rest, and has Kumagai and Oba's correction for a charge's images. A level (q/q′) is the Fermi level at which those charges' lowest forms tie. Unless they say otherwise, levels are counted from the same method's conduction edge in the perfect cell, with its atoms at rest, so a positive one is in the band. The valence edge is that cell's highest filled level, and a level under it means that the holes would rather be in the band. Two charges' forms may lie at different places, and what is calculated from both then includes the energy of that move. A site that has no such form, as one that traps nothing, has no value. Two sites that lead to one form count once. The methods share their sites, so they can agree on a difference that is only the sites' scatter. At 30 sites of ten such defects in three compositions, r²SCAN's search was repeated with up to twice the starts and other random shakes. Of their 55 forms, 51 kept their energy within 0.05 eV. The other four differed by 0.3 to 0.5 eV (20 to 35% of r²SCAN's mean gap), two each way, so a search can miss a lower form. In cells four times as large, relaxed again in r²SCAN at the lower cutoff and with no new search, 55 formation energies moved by 0.13 eV, and 39 levels by 0.12 (root mean squares; both about 9% of that gap). Those of charged added O, of two holes and of two trapped electrons moved by up to 0.5. At the same structures, 16 r²SCAN levels differed in VASP by 0.04 eV, and 47 formation energies by 0.08 (root mean squares; 3 and 6% of that gap). From each method's conduction edge, 27 two-electron levels of added O, and of N, F or Cl in an O's place, lay on average 0.60 eV higher in r²SCAN than in the RPA with G₀W₀'s edge, and 0.42 higher in HSE06 (20 and 14% of G₀W₀'s gap). DD-PBE0's and HISS's differed from the RPA's by 2 and 4% of it (root mean squares). No energy or level of this defect in an amorphous film was compared with a measurement, so those and their trends with composition are unchecked. In crystals, the enthalpies of making Zn₃N₂, GaN and InN from their metals' oxides and N₂, with O₂ given off, were compared with measured ones, at 298 K and with r²SCAN's harmonic modes. HSE06's were 8% too low (0.39 eV for each N; a root mean square), which misses our bar of 0.2 eV, DD-PBE0's 8%, r²SCAN's 6% and HISS's 3%. HSE06's changes between metals were off by 22% of the measured changes, within our bar of 50%. In crystalline ZnO, the (0/−1) level's depth under the conduction edge was compared with a measured optical threshold. HSE06's was 45% too shallow (0.95 eV), which misses our bar of 0.3 eV, r²SCAN's 72%, DD-PBE0's 30% and HISS's 27%, though a threshold can overstate a level's depth. There HSE06 puts most of the neutral form's hole on N, as is observed. The level's change between oxides is unchecked. HSE06's gap of amorphous InGaZnO₄ is 21% under measured ones, and DD-PBE0's and HISS's are 8 to 9% over."], "members": [{"member": "In:Ga:Zn = 2:1:0, cooled at 10 K/ps", "note": "Over 15 of 16 sites, with a standard error of about 0.07.", "r²SCAN": -0.38, "HSE06": -0.53, "DD-PBE0": -0.87, "HISS": -0.96, "HSE06, relaxed": -0.57}, {"member": "In:Ga:Zn = 2:1:1, cooled at 10 K/ps", "note": "Over 15 of 16 sites, with a standard error of about 0.06.", "r²SCAN": -0.59, "HSE06": -0.75, "DD-PBE0": -1.12, "HISS": -1.15, "HSE06, relaxed": -0.78}, {"member": "In:Ga:Zn = 4:2:3, cooled at 10 K/ps", "note": "Over 11 of 12 sites, with a standard error of about 0.06.", "r²SCAN": -0.58, "HSE06": -0.75, "DD-PBE0": -1.12, "HISS": -1.15, "HSE06, relaxed": -0.78}, {"member": "In:Ga:Zn = 2:1:2, cooled at 10 K/ps", "note": "Over 12 of 14 sites, with a standard error of about 0.08.", "r²SCAN": -0.47, "HSE06": -0.64, "DD-PBE0": -1.01, "HISS": -1.05, "HSE06, relaxed": -0.67}, {"member": "In:Ga:Zn = 2:1:3, cooled at 10 K/ps", "note": "Over 14 of 14 sites, with a standard error of about 0.09.", "r²SCAN": -0.41, "HSE06": -0.58, "DD-PBE0": -0.92, "HISS": -0.97, "HSE06, relaxed": -0.61}], "agreement": {"margin": 0.13, "all methods": {"on_each_member's_sign": {"agree": 5, "disagree": 0}, "on_each_pair's_order": {"agree": 4, "disagree": 0, "too_close_to_tell": 6}}, "HSE06 against r²SCAN": {"on_each_member's_sign": {"agree": 5, "disagree": 0}, "on_each_pair's_order": {"agree": 4, "disagree": 0, "too_close_to_tell": 6}, "mean_difference": -0.164, "mean_absolute_difference_as_percent_of_the_mean_size": 33.7, "mean_absolute_difference_in_changes_between_members_as_percent_of_their_mean_size": null}, "DD-PBE0 against r²SCAN": {"on_each_member's_sign": {"agree": 5, "disagree": 0}, "on_each_pair's_order": {"agree": 4, "disagree": 0, "too_close_to_tell": 6}, "mean_difference": -0.522, "mean_absolute_difference_as_percent_of_the_mean_size": 107.4, "mean_absolute_difference_in_changes_between_members_as_percent_of_their_mean_size": null}, "HISS against r²SCAN": {"on_each_member's_sign": {"agree": 5, "disagree": 0}, "on_each_pair's_order": {"agree": 4, "disagree": 0, "too_close_to_tell": 6}, "mean_difference": -0.57, "mean_absolute_difference_as_percent_of_the_mean_size": 117.3, "mean_absolute_difference_in_changes_between_members_as_percent_of_their_mean_size": null}, "HSE06, relaxed against r²SCAN": {"on_each_member's_sign": {"agree": 5, "disagree": 0}, "on_each_pair's_order": {"agree": 4, "disagree": 0, "too_close_to_tell": 6}, "mean_difference": -0.196, "mean_absolute_difference_as_percent_of_the_mean_size": 40.3, "mean_absolute_difference_in_changes_between_members_as_percent_of_their_mean_size": null}}}, {"quantity": "the mean over sites of the level (+1/0) from the conduction edge, in eV", "methods_and_checks": ["Plane-wave PAW DFT in our DFT code, in periodic amorphous cells of about 72 metal atoms that a learned potential quenched and r²SCAN relaxed. r²SCAN found the structures, and the hybrids are single points there. DD-PBE0 has 1/ε∞ of exact exchange, and HISS is a double range-separated hybrid. Each site is an O that was chosen at random, apart from its cell's others. \"HSE06, relaxed\" is no single point, but has each structure converged again in HSE06. At each charge DFT relaxed starting structures about the site. Where a first round of those gave a form of the wanted sort, with an even number of electrons, a learned potential proposed more. The lowest form of that sort was taken, which needn't be the lowest in the cell. Where hops were searched, it then settled, step by step, into any lower minimum that it reaches with its charge kept, either over less than 0.2 eV or, if that minimum is no hop away, by a way no higher than its lowest hop. The film wasn't annealed about it. At −1 it's the ion N³⁻ at the chosen O's site, or within 2.5 Å of it. At 0 that N has one hole, and at +1 it's bonded to a neighbouring O, wherever the two then lie. A lone N with two holes, or one that is bonded to several O, wasn't searched. A single hole counts as trapped if two atoms have at least 0.45 of its spin in r²SCAN, by Hirshfeld's moments. r²SCAN tends to spread a hole, and to distort the film too little about it. It may find none where a hybrid would, and the hybrids' single points may bind one too weakly. That, or a missed form, would make the correlation energy U too low. A formation energy has the Fermi level at the same method's conduction edge, counts N from ½N₂ and O from ½O₂ at rest, and has Kumagai and Oba's correction for a charge's images. A level (q/q′) is the Fermi level at which those charges' lowest forms tie. Unless they say otherwise, levels are counted from the same method's conduction edge in the perfect cell, with its atoms at rest, so a positive one is in the band. The valence edge is that cell's highest filled level, and a level under it means that the holes would rather be in the band. Two charges' forms may lie at different places, and what is calculated from both then includes the energy of that move. A site that has no such form, as one that traps nothing, has no value. Two sites that lead to one form count once. The methods share their sites, so they can agree on a difference that is only the sites' scatter. At 30 sites of ten such defects in three compositions, r²SCAN's search was repeated with up to twice the starts and other random shakes. Of their 55 forms, 51 kept their energy within 0.05 eV. The other four differed by 0.3 to 0.5 eV (20 to 35% of r²SCAN's mean gap), two each way, so a search can miss a lower form. In cells four times as large, relaxed again in r²SCAN at the lower cutoff and with no new search, 55 formation energies moved by 0.13 eV, and 39 levels by 0.12 (root mean squares; both about 9% of that gap). Those of charged added O, of two holes and of two trapped electrons moved by up to 0.5. At the same structures, 16 r²SCAN levels differed in VASP by 0.04 eV, and 47 formation energies by 0.08 (root mean squares; 3 and 6% of that gap). From each method's conduction edge, 27 two-electron levels of added O, and of N, F or Cl in an O's place, lay on average 0.60 eV higher in r²SCAN than in the RPA with G₀W₀'s edge, and 0.42 higher in HSE06 (20 and 14% of G₀W₀'s gap). DD-PBE0's and HISS's differed from the RPA's by 2 and 4% of it (root mean squares). No energy or level of this defect in an amorphous film was compared with a measurement, so those and their trends with composition are unchecked. In crystals, the enthalpies of making Zn₃N₂, GaN and InN from their metals' oxides and N₂, with O₂ given off, were compared with measured ones, at 298 K and with r²SCAN's harmonic modes. HSE06's were 8% too low (0.39 eV for each N; a root mean square), which misses our bar of 0.2 eV, DD-PBE0's 8%, r²SCAN's 6% and HISS's 3%. HSE06's changes between metals were off by 22% of the measured changes, within our bar of 50%. In crystalline ZnO, the (0/−1) level's depth under the conduction edge was compared with a measured optical threshold. HSE06's was 45% too shallow (0.95 eV), which misses our bar of 0.3 eV, r²SCAN's 72%, DD-PBE0's 30% and HISS's 27%, though a threshold can overstate a level's depth. There HSE06 puts most of the neutral form's hole on N, as is observed. The level's change between oxides is unchecked. HSE06's gap of amorphous InGaZnO₄ is 21% under measured ones, and DD-PBE0's and HISS's are 8 to 9% over."], "members": [{"member": "In:Ga:Zn = 2:1:0, cooled at 10 K/ps", "note": "Over 14 of 16 sites, with a standard error of about 0.13.", "r²SCAN": -0.53, "HSE06": -0.55, "DD-PBE0": -0.9, "HISS": -1.12, "HSE06, relaxed": -0.57}, {"member": "In:Ga:Zn = 2:1:1, cooled at 10 K/ps", "note": "Over 15 of 16 sites, with a standard error of about 0.11.", "r²SCAN": -0.71, "HSE06": -0.7, "DD-PBE0": -1.09, "HISS": -1.23, "HSE06, relaxed": -0.74}, {"member": "In:Ga:Zn = 4:2:3, cooled at 10 K/ps", "note": "Over 11 of 12 sites, with a standard error of about 0.07.", "r²SCAN": -0.73, "HSE06": -0.76, "DD-PBE0": -1.15, "HISS": -1.31, "HSE06, relaxed": -0.78}, {"member": "In:Ga:Zn = 2:1:2, cooled at 10 K/ps", "note": "Over 14 of 14 sites, with a standard error of about 0.11.", "r²SCAN": -0.57, "HSE06": -0.58, "DD-PBE0": -0.96, "HISS": -1.11}, {"member": "In:Ga:Zn = 2:1:3, cooled at 10 K/ps", "note": "Over 12 of 14 sites, with a standard error of about 0.10.", "r²SCAN": -0.53, "HSE06": -0.54, "DD-PBE0": -0.89, "HISS": -1.08, "HSE06, relaxed": -0.57}], "agreement": {"margin": 0.18, "all methods": {"on_each_member's_sign": {"agree": 5, "disagree": 0}, "on_each_pair's_order": {"agree": 2, "disagree": 0, "too_close_to_tell": 8}}, "HSE06 against r²SCAN": {"on_each_member's_sign": {"agree": 5, "disagree": 0}, "on_each_pair's_order": {"agree": 2, "disagree": 0, "too_close_to_tell": 8}, "mean_difference": -0.012, "mean_absolute_difference_as_percent_of_the_mean_size": 2.6, "mean_absolute_difference_in_changes_between_members_as_percent_of_their_mean_size": null}, "DD-PBE0 against r²SCAN": {"on_each_member's_sign": {"agree": 5, "disagree": 0}, "on_each_pair's_order": {"agree": 2, "disagree": 0, "too_close_to_tell": 8}, "mean_difference": -0.384, "mean_absolute_difference_as_percent_of_the_mean_size": 62.5, "mean_absolute_difference_in_changes_between_members_as_percent_of_their_mean_size": null}, "HISS against r²SCAN": {"on_each_member's_sign": {"agree": 5, "disagree": 0}, "on_each_pair's_order": {"agree": 2, "disagree": 0, "too_close_to_tell": 8}, "mean_difference": -0.556, "mean_absolute_difference_as_percent_of_the_mean_size": 90.6, "mean_absolute_difference_in_changes_between_members_as_percent_of_their_mean_size": null}, "HSE06, relaxed against r²SCAN": {"on_each_member's_sign": {"agree": 4, "disagree": 0}, "on_each_pair's_order": {"agree": 2, "disagree": 0, "too_close_to_tell": 4}, "mean_difference": -0.04, "mean_absolute_difference_as_percent_of_the_mean_size": 6.4, "mean_absolute_difference_in_changes_between_members_as_percent_of_their_mean_size": null}}}, {"quantity": "the mean over sites of the level (0/−1) from the conduction edge, in eV", "methods_and_checks": ["Plane-wave PAW DFT in our DFT code, in periodic amorphous cells of about 72 metal atoms that a learned potential quenched and r²SCAN relaxed. r²SCAN found the structures, and the hybrids are single points there. DD-PBE0 has 1/ε∞ of exact exchange, and HISS is a double range-separated hybrid. Each site is an O that was chosen at random, apart from its cell's others. \"HSE06, relaxed\" is no single point, but has each structure converged again in HSE06. At each charge DFT relaxed starting structures about the site. Where a first round of those gave a form of the wanted sort, with an even number of electrons, a learned potential proposed more. The lowest form of that sort was taken, which needn't be the lowest in the cell. Where hops were searched, it then settled, step by step, into any lower minimum that it reaches with its charge kept, either over less than 0.2 eV or, if that minimum is no hop away, by a way no higher than its lowest hop. The film wasn't annealed about it. At −1 it's the ion N³⁻ at the chosen O's site, or within 2.5 Å of it. At 0 that N has one hole, and at +1 it's bonded to a neighbouring O, wherever the two then lie. A lone N with two holes, or one that is bonded to several O, wasn't searched. A single hole counts as trapped if two atoms have at least 0.45 of its spin in r²SCAN, by Hirshfeld's moments. r²SCAN tends to spread a hole, and to distort the film too little about it. It may find none where a hybrid would, and the hybrids' single points may bind one too weakly. That, or a missed form, would make the correlation energy U too low. A formation energy has the Fermi level at the same method's conduction edge, counts N from ½N₂ and O from ½O₂ at rest, and has Kumagai and Oba's correction for a charge's images. A level (q/q′) is the Fermi level at which those charges' lowest forms tie. Unless they say otherwise, levels are counted from the same method's conduction edge in the perfect cell, with its atoms at rest, so a positive one is in the band. The valence edge is that cell's highest filled level, and a level under it means that the holes would rather be in the band. Two charges' forms may lie at different places, and what is calculated from both then includes the energy of that move. A site that has no such form, as one that traps nothing, has no value. Two sites that lead to one form count once. The methods share their sites, so they can agree on a difference that is only the sites' scatter. At 30 sites of ten such defects in three compositions, r²SCAN's search was repeated with up to twice the starts and other random shakes. Of their 55 forms, 51 kept their energy within 0.05 eV. The other four differed by 0.3 to 0.5 eV (20 to 35% of r²SCAN's mean gap), two each way, so a search can miss a lower form. In cells four times as large, relaxed again in r²SCAN at the lower cutoff and with no new search, 55 formation energies moved by 0.13 eV, and 39 levels by 0.12 (root mean squares; both about 9% of that gap). Those of charged added O, of two holes and of two trapped electrons moved by up to 0.5. At the same structures, 16 r²SCAN levels differed in VASP by 0.04 eV, and 47 formation energies by 0.08 (root mean squares; 3 and 6% of that gap). From each method's conduction edge, 27 two-electron levels of added O, and of N, F or Cl in an O's place, lay on average 0.60 eV higher in r²SCAN than in the RPA with G₀W₀'s edge, and 0.42 higher in HSE06 (20 and 14% of G₀W₀'s gap). DD-PBE0's and HISS's differed from the RPA's by 2 and 4% of it (root mean squares). No energy or level of this defect in an amorphous film was compared with a measurement, so those and their trends with composition are unchecked. In crystals, the enthalpies of making Zn₃N₂, GaN and InN from their metals' oxides and N₂, with O₂ given off, were compared with measured ones, at 298 K and with r²SCAN's harmonic modes. HSE06's were 8% too low (0.39 eV for each N; a root mean square), which misses our bar of 0.2 eV, DD-PBE0's 8%, r²SCAN's 6% and HISS's 3%. HSE06's changes between metals were off by 22% of the measured changes, within our bar of 50%. In crystalline ZnO, the (0/−1) level's depth under the conduction edge was compared with a measured optical threshold. HSE06's was 45% too shallow (0.95 eV), which misses our bar of 0.3 eV, r²SCAN's 72%, DD-PBE0's 30% and HISS's 27%, though a threshold can overstate a level's depth. There HSE06 puts most of the neutral form's hole on N, as is observed. The level's change between oxides is unchecked. HSE06's gap of amorphous InGaZnO₄ is 21% under measured ones, and DD-PBE0's and HISS's are 8 to 9% over."], "members": [{"member": "In:Ga:Zn = 2:1:0, cooled at 10 K/ps", "note": "Over 13 of 16 sites, with a standard error of about 0.08.", "r²SCAN": -0.3, "HSE06": -0.56, "DD-PBE0": -0.89, "HISS": -0.86, "HSE06, relaxed": -0.62}, {"member": "In:Ga:Zn = 2:1:1, cooled at 10 K/ps", "note": "Over 16 of 16 sites, with a standard error of about 0.09.", "r²SCAN": -0.49, "HSE06": -0.82, "DD-PBE0": -1.18, "HISS": -1.11, "HSE06, relaxed": -0.85}, {"member": "In:Ga:Zn = 4:2:3, cooled at 10 K/ps", "note": "Over 12 of 12 sites, with a standard error of about 0.11.", "r²SCAN": -0.41, "HSE06": -0.71, "DD-PBE0": -1.06, "HISS": -0.94, "HSE06, relaxed": -0.74}, {"member": "In:Ga:Zn = 2:1:2, cooled at 10 K/ps", "note": "Over 12 of 14 sites, with a standard error of about 0.11.", "r²SCAN": -0.44, "HSE06": -0.77, "DD-PBE0": -1.12, "HISS": -1.06, "HSE06, relaxed": -0.79}, {"member": "In:Ga:Zn = 2:1:3, cooled at 10 K/ps", "note": "Over 12 of 14 sites, with a standard error of about 0.12.", "r²SCAN": -0.27, "HSE06": -0.6, "DD-PBE0": -0.94, "HISS": -0.86, "HSE06, relaxed": -0.63}], "agreement": {"margin": 0.18, "all methods": {"on_each_member's_sign": {"agree": 5, "disagree": 0}, "on_each_pair's_order": {"agree": 2, "disagree": 0, "too_close_to_tell": 8}}, "HSE06 against r²SCAN": {"on_each_member's_sign": {"agree": 5, "disagree": 0}, "on_each_pair's_order": {"agree": 2, "disagree": 0, "too_close_to_tell": 8}, "mean_difference": -0.31, "mean_absolute_difference_as_percent_of_the_mean_size": 81.2, "mean_absolute_difference_in_changes_between_members_as_percent_of_their_mean_size": null}, "DD-PBE0 against r²SCAN": {"on_each_member's_sign": {"agree": 5, "disagree": 0}, "on_each_pair's_order": {"agree": 2, "disagree": 0, "too_close_to_tell": 8}, "mean_difference": -0.656, "mean_absolute_difference_as_percent_of_the_mean_size": 171.7, "mean_absolute_difference_in_changes_between_members_as_percent_of_their_mean_size": null}, "HISS against r²SCAN": {"on_each_member's_sign": {"agree": 5, "disagree": 0}, "on_each_pair's_order": {"agree": 2, "disagree": 0, "too_close_to_tell": 8}, "mean_difference": -0.584, "mean_absolute_difference_as_percent_of_the_mean_size": 152.9, "mean_absolute_difference_in_changes_between_members_as_percent_of_their_mean_size": null}, "HSE06, relaxed against r²SCAN": {"on_each_member's_sign": {"agree": 5, "disagree": 0}, "on_each_pair's_order": {"agree": 2, "disagree": 0, "too_close_to_tell": 8}, "mean_difference": -0.344, "mean_absolute_difference_as_percent_of_the_mean_size": 90.1, "mean_absolute_difference_in_changes_between_members_as_percent_of_their_mean_size": null}}}, {"quantity": "the mean over sites of the level (+1/−1) over the valence edge, in eV", "methods_and_checks": ["Plane-wave PAW DFT in our DFT code, in periodic amorphous cells of about 72 metal atoms that a learned potential quenched and r²SCAN relaxed. r²SCAN found the structures, and the hybrids are single points there. DD-PBE0 has 1/ε∞ of exact exchange, and HISS is a double range-separated hybrid. Each site is an O that was chosen at random, apart from its cell's others. \"HSE06, relaxed\" is no single point, but has each structure converged again in HSE06. At each charge DFT relaxed starting structures about the site. Where a first round of those gave a form of the wanted sort, with an even number of electrons, a learned potential proposed more. The lowest form of that sort was taken, which needn't be the lowest in the cell. Where hops were searched, it then settled, step by step, into any lower minimum that it reaches with its charge kept, either over less than 0.2 eV or, if that minimum is no hop away, by a way no higher than its lowest hop. The film wasn't annealed about it. At −1 it's the ion N³⁻ at the chosen O's site, or within 2.5 Å of it. At 0 that N has one hole, and at +1 it's bonded to a neighbouring O, wherever the two then lie. A lone N with two holes, or one that is bonded to several O, wasn't searched. A single hole counts as trapped if two atoms have at least 0.45 of its spin in r²SCAN, by Hirshfeld's moments. r²SCAN tends to spread a hole, and to distort the film too little about it. It may find none where a hybrid would, and the hybrids' single points may bind one too weakly. That, or a missed form, would make the correlation energy U too low. A formation energy has the Fermi level at the same method's conduction edge, counts N from ½N₂ and O from ½O₂ at rest, and has Kumagai and Oba's correction for a charge's images. A level (q/q′) is the Fermi level at which those charges' lowest forms tie. Unless they say otherwise, levels are counted from the same method's conduction edge in the perfect cell, with its atoms at rest, so a positive one is in the band. The valence edge is that cell's highest filled level, and a level under it means that the holes would rather be in the band. Two charges' forms may lie at different places, and what is calculated from both then includes the energy of that move. A site that has no such form, as one that traps nothing, has no value. Two sites that lead to one form count once. The methods share their sites, so they can agree on a difference that is only the sites' scatter. At 30 sites of ten such defects in three compositions, r²SCAN's search was repeated with up to twice the starts and other random shakes. Of their 55 forms, 51 kept their energy within 0.05 eV. The other four differed by 0.3 to 0.5 eV (20 to 35% of r²SCAN's mean gap), two each way, so a search can miss a lower form. In cells four times as large, relaxed again in r²SCAN at the lower cutoff and with no new search, 55 formation energies moved by 0.13 eV, and 39 levels by 0.12 (root mean squares; both about 9% of that gap). Those of charged added O, of two holes and of two trapped electrons moved by up to 0.5. At the same structures, 16 r²SCAN levels differed in VASP by 0.04 eV, and 47 formation energies by 0.08 (root mean squares; 3 and 6% of that gap). From each method's conduction edge, 27 two-electron levels of added O, and of N, F or Cl in an O's place, lay on average 0.60 eV higher in r²SCAN than in the RPA with G₀W₀'s edge, and 0.42 higher in HSE06 (20 and 14% of G₀W₀'s gap). DD-PBE0's and HISS's differed from the RPA's by 2 and 4% of it (root mean squares). No energy or level of this defect in an amorphous film was compared with a measurement, so those and their trends with composition are unchecked. In crystals, the enthalpies of making Zn₃N₂, GaN and InN from their metals' oxides and N₂, with O₂ given off, were compared with measured ones, at 298 K and with r²SCAN's harmonic modes. HSE06's were 8% too low (0.39 eV for each N; a root mean square), which misses our bar of 0.2 eV, DD-PBE0's 8%, r²SCAN's 6% and HISS's 3%. HSE06's changes between metals were off by 22% of the measured changes, within our bar of 50%. In crystalline ZnO, the (0/−1) level's depth under the conduction edge was compared with a measured optical threshold. HSE06's was 45% too shallow (0.95 eV), which misses our bar of 0.3 eV, r²SCAN's 72%, DD-PBE0's 30% and HISS's 27%, though a threshold can overstate a level's depth. There HSE06 puts most of the neutral form's hole on N, as is observed. The level's change between oxides is unchecked. HSE06's gap of amorphous InGaZnO₄ is 21% under measured ones, and DD-PBE0's and HISS's are 8 to 9% over."], "members": [{"member": "In:Ga:Zn = 2:1:0, cooled at 10 K/ps", "note": "Over 15 of 16 sites, with a standard error of about 0.06.", "r²SCAN": 1.07, "HSE06": 1.93, "DD-PBE0": 2.36, "HISS": 2.45, "HSE06, relaxed": 1.94}, {"member": "In:Ga:Zn = 2:1:1, cooled at 10 K/ps", "note": "Over 15 of 16 sites, with a standard error of about 0.07.", "r²SCAN": 0.66, "HSE06": 1.58, "DD-PBE0": 2.06, "HISS": 2.1, "HSE06, relaxed": 1.61}, {"member": "In:Ga:Zn = 4:2:3, cooled at 10 K/ps", "note": "Over 11 of 12 sites, with a standard error of about 0.06.", "r²SCAN": 0.54, "HSE06": 1.45, "DD-PBE0": 1.94, "HISS": 1.98, "HSE06, relaxed": 1.49}, {"member": "In:Ga:Zn = 2:1:2, cooled at 10 K/ps", "note": "Over 12 of 14 sites, with a standard error of about 0.08.", "r²SCAN": 0.74, "HSE06": 1.67, "DD-PBE0": 2.15, "HISS": 2.17, "HSE06, relaxed": 1.7}, {"member": "In:Ga:Zn = 2:1:3, cooled at 10 K/ps", "note": "Over 14 of 14 sites, with a standard error of about 0.08.", "r²SCAN": 0.69, "HSE06": 1.63, "DD-PBE0": 2.07, "HISS": 2.14, "HSE06, relaxed": 1.65}], "agreement": {"margin": 0.12, "all methods": {"on_each_member's_sign": {"agree": 5, "disagree": 0}, "on_each_pair's_order": {"agree": 6, "disagree": 0, "too_close_to_tell": 4}}, "HSE06 against r²SCAN": {"on_each_member's_sign": {"agree": 5, "disagree": 0}, "on_each_pair's_order": {"agree": 6, "disagree": 0, "too_close_to_tell": 4}, "mean_difference": 0.912, "mean_absolute_difference_as_percent_of_the_mean_size": 123.2, "mean_absolute_difference_in_changes_between_members_as_percent_of_their_mean_size": 15.8}, "DD-PBE0 against r²SCAN": {"on_each_member's_sign": {"agree": 5, "disagree": 0}, "on_each_pair's_order": {"agree": 6, "disagree": 0, "too_close_to_tell": 4}, "mean_difference": 1.38, "mean_absolute_difference_as_percent_of_the_mean_size": 185.9, "mean_absolute_difference_in_changes_between_members_as_percent_of_their_mean_size": 22.8}, "HISS against r²SCAN": {"on_each_member's_sign": {"agree": 5, "disagree": 0}, "on_each_pair's_order": {"agree": 6, "disagree": 0, "too_close_to_tell": 4}, "mean_difference": 1.43, "mean_absolute_difference_as_percent_of_the_mean_size": 193.0, "mean_absolute_difference_in_changes_between_members_as_percent_of_their_mean_size": 13.2}, "HSE06, relaxed against r²SCAN": {"on_each_member's_sign": {"agree": 5, "disagree": 0}, "on_each_pair's_order": {"agree": 6, "disagree": 0, "too_close_to_tell": 4}, "mean_difference": 0.938, "mean_absolute_difference_as_percent_of_the_mean_size": 126.8, "mean_absolute_difference_in_changes_between_members_as_percent_of_their_mean_size": 16.7}}}, {"quantity": "the mean over sites of the level (+1/0) over the valence edge, in eV", "methods_and_checks": ["Plane-wave PAW DFT in our DFT code, in periodic amorphous cells of about 72 metal atoms that a learned potential quenched and r²SCAN relaxed. r²SCAN found the structures, and the hybrids are single points there. DD-PBE0 has 1/ε∞ of exact exchange, and HISS is a double range-separated hybrid. Each site is an O that was chosen at random, apart from its cell's others. \"HSE06, relaxed\" is no single point, but has each structure converged again in HSE06. At each charge DFT relaxed starting structures about the site. Where a first round of those gave a form of the wanted sort, with an even number of electrons, a learned potential proposed more. The lowest form of that sort was taken, which needn't be the lowest in the cell. Where hops were searched, it then settled, step by step, into any lower minimum that it reaches with its charge kept, either over less than 0.2 eV or, if that minimum is no hop away, by a way no higher than its lowest hop. The film wasn't annealed about it. At −1 it's the ion N³⁻ at the chosen O's site, or within 2.5 Å of it. At 0 that N has one hole, and at +1 it's bonded to a neighbouring O, wherever the two then lie. A lone N with two holes, or one that is bonded to several O, wasn't searched. A single hole counts as trapped if two atoms have at least 0.45 of its spin in r²SCAN, by Hirshfeld's moments. r²SCAN tends to spread a hole, and to distort the film too little about it. It may find none where a hybrid would, and the hybrids' single points may bind one too weakly. That, or a missed form, would make the correlation energy U too low. A formation energy has the Fermi level at the same method's conduction edge, counts N from ½N₂ and O from ½O₂ at rest, and has Kumagai and Oba's correction for a charge's images. A level (q/q′) is the Fermi level at which those charges' lowest forms tie. Unless they say otherwise, levels are counted from the same method's conduction edge in the perfect cell, with its atoms at rest, so a positive one is in the band. The valence edge is that cell's highest filled level, and a level under it means that the holes would rather be in the band. Two charges' forms may lie at different places, and what is calculated from both then includes the energy of that move. A site that has no such form, as one that traps nothing, has no value. Two sites that lead to one form count once. The methods share their sites, so they can agree on a difference that is only the sites' scatter. At 30 sites of ten such defects in three compositions, r²SCAN's search was repeated with up to twice the starts and other random shakes. Of their 55 forms, 51 kept their energy within 0.05 eV. The other four differed by 0.3 to 0.5 eV (20 to 35% of r²SCAN's mean gap), two each way, so a search can miss a lower form. In cells four times as large, relaxed again in r²SCAN at the lower cutoff and with no new search, 55 formation energies moved by 0.13 eV, and 39 levels by 0.12 (root mean squares; both about 9% of that gap). Those of charged added O, of two holes and of two trapped electrons moved by up to 0.5. At the same structures, 16 r²SCAN levels differed in VASP by 0.04 eV, and 47 formation energies by 0.08 (root mean squares; 3 and 6% of that gap). From each method's conduction edge, 27 two-electron levels of added O, and of N, F or Cl in an O's place, lay on average 0.60 eV higher in r²SCAN than in the RPA with G₀W₀'s edge, and 0.42 higher in HSE06 (20 and 14% of G₀W₀'s gap). DD-PBE0's and HISS's differed from the RPA's by 2 and 4% of it (root mean squares). No energy or level of this defect in an amorphous film was compared with a measurement, so those and their trends with composition are unchecked. In crystals, the enthalpies of making Zn₃N₂, GaN and InN from their metals' oxides and N₂, with O₂ given off, were compared with measured ones, at 298 K and with r²SCAN's harmonic modes. HSE06's were 8% too low (0.39 eV for each N; a root mean square), which misses our bar of 0.2 eV, DD-PBE0's 8%, r²SCAN's 6% and HISS's 3%. HSE06's changes between metals were off by 22% of the measured changes, within our bar of 50%. In crystalline ZnO, the (0/−1) level's depth under the conduction edge was compared with a measured optical threshold. HSE06's was 45% too shallow (0.95 eV), which misses our bar of 0.3 eV, r²SCAN's 72%, DD-PBE0's 30% and HISS's 27%, though a threshold can overstate a level's depth. There HSE06 puts most of the neutral form's hole on N, as is observed. The level's change between oxides is unchecked. HSE06's gap of amorphous InGaZnO₄ is 21% under measured ones, and DD-PBE0's and HISS's are 8 to 9% over."], "members": [{"member": "In:Ga:Zn = 2:1:0, cooled at 10 K/ps", "note": "Over 14 of 16 sites, with a standard error of about 0.12.", "r²SCAN": 0.92, "HSE06": 1.9, "DD-PBE0": 2.33, "HISS": 2.28, "HSE06, relaxed": 1.93}, {"member": "In:Ga:Zn = 2:1:1, cooled at 10 K/ps", "note": "Over 15 of 16 sites, with a standard error of about 0.11.", "r²SCAN": 0.54, "HSE06": 1.62, "DD-PBE0": 2.1, "HISS": 2.03, "HSE06, relaxed": 1.65}, {"member": "In:Ga:Zn = 4:2:3, cooled at 10 K/ps", "note": "Over 11 of 12 sites, with a standard error of about 0.07.", "r²SCAN": 0.39, "HSE06": 1.44, "DD-PBE0": 1.92, "HISS": 1.82, "HSE06, relaxed": 1.48}, {"member": "In:Ga:Zn = 2:1:2, cooled at 10 K/ps", "note": "Over 14 of 14 sites, with a standard error of about 0.12.", "r²SCAN": 0.64, "HSE06": 1.73, "DD-PBE0": 2.19, "HISS": 2.12}, {"member": "In:Ga:Zn = 2:1:3, cooled at 10 K/ps", "note": "Over 12 of 14 sites, with a standard error of about 0.09.", "r²SCAN": 0.55, "HSE06": 1.65, "DD-PBE0": 2.08, "HISS": 2.01, "HSE06, relaxed": 1.67}], "agreement": {"margin": 0.17, "all methods": {"on_each_member's_sign": {"agree": 5, "disagree": 0}, "on_each_pair's_order": {"agree": 4, "disagree": 0, "too_close_to_tell": 6}}, "HSE06 against r²SCAN": {"on_each_member's_sign": {"agree": 5, "disagree": 0}, "on_each_pair's_order": {"agree": 4, "disagree": 0, "too_close_to_tell": 6}, "mean_difference": 1.06, "mean_absolute_difference_as_percent_of_the_mean_size": 174.3, "mean_absolute_difference_in_changes_between_members_as_percent_of_their_mean_size": 24.1}, "DD-PBE0 against r²SCAN": {"on_each_member's_sign": {"agree": 5, "disagree": 0}, "on_each_pair's_order": {"agree": 4, "disagree": 0, "too_close_to_tell": 6}, "mean_difference": 1.52, "mean_absolute_difference_as_percent_of_the_mean_size": 249.3, "mean_absolute_difference_in_changes_between_members_as_percent_of_their_mean_size": 27.6}, "HISS against r²SCAN": {"on_each_member's_sign": {"agree": 5, "disagree": 0}, "on_each_pair's_order": {"agree": 4, "disagree": 0, "too_close_to_tell": 6}, "mean_difference": 1.44, "mean_absolute_difference_as_percent_of_the_mean_size": 237.5, "mean_absolute_difference_in_changes_between_members_as_percent_of_their_mean_size": 26.7}, "HSE06, relaxed against r²SCAN": {"on_each_member's_sign": {"agree": 4, "disagree": 0}, "on_each_pair's_order": {"agree": 3, "disagree": 0, "too_close_to_tell": 3}, "mean_difference": 1.08, "mean_absolute_difference_as_percent_of_the_mean_size": 180.4, "mean_absolute_difference_in_changes_between_members_as_percent_of_their_mean_size": 21.9}}}, {"quantity": "the mean over sites of the level (0/−1) over the valence edge, in eV", "methods_and_checks": ["Plane-wave PAW DFT in our DFT code, in periodic amorphous cells of about 72 metal atoms that a learned potential quenched and r²SCAN relaxed. r²SCAN found the structures, and the hybrids are single points there. DD-PBE0 has 1/ε∞ of exact exchange, and HISS is a double range-separated hybrid. Each site is an O that was chosen at random, apart from its cell's others. \"HSE06, relaxed\" is no single point, but has each structure converged again in HSE06. At each charge DFT relaxed starting structures about the site. Where a first round of those gave a form of the wanted sort, with an even number of electrons, a learned potential proposed more. The lowest form of that sort was taken, which needn't be the lowest in the cell. Where hops were searched, it then settled, step by step, into any lower minimum that it reaches with its charge kept, either over less than 0.2 eV or, if that minimum is no hop away, by a way no higher than its lowest hop. The film wasn't annealed about it. At −1 it's the ion N³⁻ at the chosen O's site, or within 2.5 Å of it. At 0 that N has one hole, and at +1 it's bonded to a neighbouring O, wherever the two then lie. A lone N with two holes, or one that is bonded to several O, wasn't searched. A single hole counts as trapped if two atoms have at least 0.45 of its spin in r²SCAN, by Hirshfeld's moments. r²SCAN tends to spread a hole, and to distort the film too little about it. It may find none where a hybrid would, and the hybrids' single points may bind one too weakly. That, or a missed form, would make the correlation energy U too low. A formation energy has the Fermi level at the same method's conduction edge, counts N from ½N₂ and O from ½O₂ at rest, and has Kumagai and Oba's correction for a charge's images. A level (q/q′) is the Fermi level at which those charges' lowest forms tie. Unless they say otherwise, levels are counted from the same method's conduction edge in the perfect cell, with its atoms at rest, so a positive one is in the band. The valence edge is that cell's highest filled level, and a level under it means that the holes would rather be in the band. Two charges' forms may lie at different places, and what is calculated from both then includes the energy of that move. A site that has no such form, as one that traps nothing, has no value. Two sites that lead to one form count once. The methods share their sites, so they can agree on a difference that is only the sites' scatter. At 30 sites of ten such defects in three compositions, r²SCAN's search was repeated with up to twice the starts and other random shakes. Of their 55 forms, 51 kept their energy within 0.05 eV. The other four differed by 0.3 to 0.5 eV (20 to 35% of r²SCAN's mean gap), two each way, so a search can miss a lower form. In cells four times as large, relaxed again in r²SCAN at the lower cutoff and with no new search, 55 formation energies moved by 0.13 eV, and 39 levels by 0.12 (root mean squares; both about 9% of that gap). Those of charged added O, of two holes and of two trapped electrons moved by up to 0.5. At the same structures, 16 r²SCAN levels differed in VASP by 0.04 eV, and 47 formation energies by 0.08 (root mean squares; 3 and 6% of that gap). From each method's conduction edge, 27 two-electron levels of added O, and of N, F or Cl in an O's place, lay on average 0.60 eV higher in r²SCAN than in the RPA with G₀W₀'s edge, and 0.42 higher in HSE06 (20 and 14% of G₀W₀'s gap). DD-PBE0's and HISS's differed from the RPA's by 2 and 4% of it (root mean squares). No energy or level of this defect in an amorphous film was compared with a measurement, so those and their trends with composition are unchecked. In crystals, the enthalpies of making Zn₃N₂, GaN and InN from their metals' oxides and N₂, with O₂ given off, were compared with measured ones, at 298 K and with r²SCAN's harmonic modes. HSE06's were 8% too low (0.39 eV for each N; a root mean square), which misses our bar of 0.2 eV, DD-PBE0's 8%, r²SCAN's 6% and HISS's 3%. HSE06's changes between metals were off by 22% of the measured changes, within our bar of 50%. In crystalline ZnO, the (0/−1) level's depth under the conduction edge was compared with a measured optical threshold. HSE06's was 45% too shallow (0.95 eV), which misses our bar of 0.3 eV, r²SCAN's 72%, DD-PBE0's 30% and HISS's 27%, though a threshold can overstate a level's depth. There HSE06 puts most of the neutral form's hole on N, as is observed. The level's change between oxides is unchecked. HSE06's gap of amorphous InGaZnO₄ is 21% under measured ones, and DD-PBE0's and HISS's are 8 to 9% over."], "members": [{"member": "In:Ga:Zn = 2:1:0, cooled at 10 K/ps", "note": "Over 13 of 16 sites, with a standard error of about 0.09.", "r²SCAN": 1.16, "HSE06": 1.89, "DD-PBE0": 2.34, "HISS": 2.55, "HSE06, relaxed": 1.9}, {"member": "In:Ga:Zn = 2:1:1, cooled at 10 K/ps", "note": "Over 16 of 16 sites, with a standard error of about 0.10.", "r²SCAN": 0.76, "HSE06": 1.5, "DD-PBE0": 2.0, "HISS": 2.14, "HSE06, relaxed": 1.54}, {"member": "In:Ga:Zn = 4:2:3, cooled at 10 K/ps", "note": "Over 12 of 12 sites, with a standard error of about 0.11.", "r²SCAN": 0.69, "HSE06": 1.49, "DD-PBE0": 2.0, "HISS": 2.19, "HSE06, relaxed": 1.52}, {"member": "In:Ga:Zn = 2:1:2, cooled at 10 K/ps", "note": "Over 12 of 14 sites, with a standard error of about 0.11.", "r²SCAN": 0.76, "HSE06": 1.54, "DD-PBE0": 2.03, "HISS": 2.16, "HSE06, relaxed": 1.56}, {"member": "In:Ga:Zn = 2:1:3, cooled at 10 K/ps", "note": "Over 12 of 14 sites, with a standard error of about 0.12.", "r²SCAN": 0.81, "HSE06": 1.58, "DD-PBE0": 2.04, "HISS": 2.23, "HSE06, relaxed": 1.61}], "agreement": {"margin": 0.17, "all methods": {"on_each_member's_sign": {"agree": 5, "disagree": 0}, "on_each_pair's_order": {"agree": 4, "disagree": 0, "too_close_to_tell": 6}}, "HSE06 against r²SCAN": {"on_each_member's_sign": {"agree": 5, "disagree": 0}, "on_each_pair's_order": {"agree": 4, "disagree": 0, "too_close_to_tell": 6}, "mean_difference": 0.764, "mean_absolute_difference_as_percent_of_the_mean_size": 91.4, "mean_absolute_difference_in_changes_between_members_as_percent_of_their_mean_size": 18.2}, "DD-PBE0 against r²SCAN": {"on_each_member's_sign": {"agree": 5, "disagree": 0}, "on_each_pair's_order": {"agree": 4, "disagree": 0, "too_close_to_tell": 6}, "mean_difference": 1.25, "mean_absolute_difference_as_percent_of_the_mean_size": 149.0, "mean_absolute_difference_in_changes_between_members_as_percent_of_their_mean_size": 30.3}, "HISS against r²SCAN": {"on_each_member's_sign": {"agree": 5, "disagree": 0}, "on_each_pair's_order": {"agree": 4, "disagree": 0, "too_close_to_tell": 6}, "mean_difference": 1.42, "mean_absolute_difference_as_percent_of_the_mean_size": 169.6, "mean_absolute_difference_in_changes_between_members_as_percent_of_their_mean_size": 27.3}, "HSE06, relaxed against r²SCAN": {"on_each_member's_sign": {"agree": 5, "disagree": 0}, "on_each_pair's_order": {"agree": 4, "disagree": 0, "too_close_to_tell": 6}, "mean_difference": 0.79, "mean_absolute_difference_as_percent_of_the_mean_size": 94.5, "mean_absolute_difference_in_changes_between_members_as_percent_of_their_mean_size": 20.2}}}, {"quantity": "the mean over sites of the correlation energy U, which is the second electron's level less the first's, in eV", "methods_and_checks": ["Plane-wave PAW DFT in our DFT code, in periodic amorphous cells of about 72 metal atoms that a learned potential quenched and r²SCAN relaxed. r²SCAN found the structures, and the hybrids are single points there. DD-PBE0 has 1/ε∞ of exact exchange, and HISS is a double range-separated hybrid. Each site is an O that was chosen at random, apart from its cell's others. \"HSE06, relaxed\" is no single point, but has each structure converged again in HSE06. At each charge DFT relaxed starting structures about the site. Where a first round of those gave a form of the wanted sort, with an even number of electrons, a learned potential proposed more. The lowest form of that sort was taken, which needn't be the lowest in the cell. Where hops were searched, it then settled, step by step, into any lower minimum that it reaches with its charge kept, either over less than 0.2 eV or, if that minimum is no hop away, by a way no higher than its lowest hop. The film wasn't annealed about it. At −1 it's the ion N³⁻ at the chosen O's site, or within 2.5 Å of it. At 0 that N has one hole, and at +1 it's bonded to a neighbouring O, wherever the two then lie. A lone N with two holes, or one that is bonded to several O, wasn't searched. A single hole counts as trapped if two atoms have at least 0.45 of its spin in r²SCAN, by Hirshfeld's moments. r²SCAN tends to spread a hole, and to distort the film too little about it. It may find none where a hybrid would, and the hybrids' single points may bind one too weakly. That, or a missed form, would make the correlation energy U too low. A formation energy has the Fermi level at the same method's conduction edge, counts N from ½N₂ and O from ½O₂ at rest, and has Kumagai and Oba's correction for a charge's images. A level (q/q′) is the Fermi level at which those charges' lowest forms tie. Unless they say otherwise, levels are counted from the same method's conduction edge in the perfect cell, with its atoms at rest, so a positive one is in the band. The valence edge is that cell's highest filled level, and a level under it means that the holes would rather be in the band. Two charges' forms may lie at different places, and what is calculated from both then includes the energy of that move. A site that has no such form, as one that traps nothing, has no value. Two sites that lead to one form count once. The methods share their sites, so they can agree on a difference that is only the sites' scatter. At 30 sites of ten such defects in three compositions, r²SCAN's search was repeated with up to twice the starts and other random shakes. Of their 55 forms, 51 kept their energy within 0.05 eV. The other four differed by 0.3 to 0.5 eV (20 to 35% of r²SCAN's mean gap), two each way, so a search can miss a lower form. In cells four times as large, relaxed again in r²SCAN at the lower cutoff and with no new search, 55 formation energies moved by 0.13 eV, and 39 levels by 0.12 (root mean squares; both about 9% of that gap). Those of charged added O, of two holes and of two trapped electrons moved by up to 0.5. At the same structures, 16 r²SCAN levels differed in VASP by 0.04 eV, and 47 formation energies by 0.08 (root mean squares; 3 and 6% of that gap). From each method's conduction edge, 27 two-electron levels of added O, and of N, F or Cl in an O's place, lay on average 0.60 eV higher in r²SCAN than in the RPA with G₀W₀'s edge, and 0.42 higher in HSE06 (20 and 14% of G₀W₀'s gap). DD-PBE0's and HISS's differed from the RPA's by 2 and 4% of it (root mean squares). No energy or level of this defect in an amorphous film was compared with a measurement, so those and their trends with composition are unchecked. In crystals, the enthalpies of making Zn₃N₂, GaN and InN from their metals' oxides and N₂, with O₂ given off, were compared with measured ones, at 298 K and with r²SCAN's harmonic modes. HSE06's were 8% too low (0.39 eV for each N; a root mean square), which misses our bar of 0.2 eV, DD-PBE0's 8%, r²SCAN's 6% and HISS's 3%. HSE06's changes between metals were off by 22% of the measured changes, within our bar of 50%. In crystalline ZnO, the (0/−1) level's depth under the conduction edge was compared with a measured optical threshold. HSE06's was 45% too shallow (0.95 eV), which misses our bar of 0.3 eV, r²SCAN's 72%, DD-PBE0's 30% and HISS's 27%, though a threshold can overstate a level's depth. There HSE06 puts most of the neutral form's hole on N, as is observed. The level's change between oxides is unchecked. HSE06's gap of amorphous InGaZnO₄ is 21% under measured ones, and DD-PBE0's and HISS's are 8 to 9% over."], "members": [{"member": "In:Ga:Zn = 2:1:0, cooled at 10 K/ps", "note": "Over 13 of 16 sites, with a standard error of about 0.18.", "r²SCAN": 0.18, "HSE06": -0.06, "DD-PBE0": -0.03, "HISS": 0.22, "HSE06, relaxed": -0.08}, {"member": "In:Ga:Zn = 2:1:1, cooled at 10 K/ps", "note": "Over 15 of 16 sites, with a standard error of about 0.16.", "r²SCAN": 0.23, "HSE06": -0.09, "DD-PBE0": -0.06, "HISS": 0.15, "HSE06, relaxed": -0.09}, {"member": "In:Ga:Zn = 4:2:3, cooled at 10 K/ps", "note": "Over 11 of 12 sites, with a standard error of about 0.15.", "r²SCAN": 0.29, "HSE06": 0.02, "DD-PBE0": 0.06, "HISS": 0.32, "HSE06, relaxed": 0.01}, {"member": "In:Ga:Zn = 2:1:2, cooled at 10 K/ps", "note": "Over 14 of 14 sites, with a standard error of about 0.14.", "r²SCAN": 0.15, "HSE06": -0.15, "DD-PBE0": -0.12, "HISS": 0.1}, {"member": "In:Ga:Zn = 2:1:3, cooled at 10 K/ps", "note": "Over 12 of 14 sites, with a standard error of about 0.09.", "r²SCAN": 0.25, "HSE06": -0.07, "DD-PBE0": -0.04, "HISS": 0.22, "HSE06, relaxed": -0.06}], "agreement": {"margin": 0.25, "all methods": {"on_each_member's_sign": {"agree": 0, "disagree": 0, "too_close_to_tell": 5}, "on_each_pair's_order": {"agree": 0, "disagree": 0, "too_close_to_tell": 10}}, "HSE06 against r²SCAN": {"on_each_member's_sign": {"agree": 0, "disagree": 0, "too_close_to_tell": 5}, "on_each_pair's_order": {"agree": 0, "disagree": 0, "too_close_to_tell": 10}, "mean_difference": -0.29, "mean_absolute_difference_as_percent_of_the_mean_size": null, "mean_absolute_difference_in_changes_between_members_as_percent_of_their_mean_size": null}, "DD-PBE0 against r²SCAN": {"on_each_member's_sign": {"agree": 0, "disagree": 0, "too_close_to_tell": 5}, "on_each_pair's_order": {"agree": 0, "disagree": 0, "too_close_to_tell": 10}, "mean_difference": -0.258, "mean_absolute_difference_as_percent_of_the_mean_size": null, "mean_absolute_difference_in_changes_between_members_as_percent_of_their_mean_size": null}, "HISS against r²SCAN": {"on_each_member's_sign": {"agree": 1, "disagree": 0, "too_close_to_tell": 4}, "on_each_pair's_order": {"agree": 0, "disagree": 0, "too_close_to_tell": 10}, "mean_difference": -0.018, "mean_absolute_difference_as_percent_of_the_mean_size": null, "mean_absolute_difference_in_changes_between_members_as_percent_of_their_mean_size": null}, "HSE06, relaxed against r²SCAN": {"on_each_member's_sign": {"agree": 0, "disagree": 0, "too_close_to_tell": 4}, "on_each_pair's_order": {"agree": 0, "disagree": 0, "too_close_to_tell": 6}, "mean_difference": -0.292, "mean_absolute_difference_as_percent_of_the_mean_size": null, "mean_absolute_difference_in_changes_between_members_as_percent_of_their_mean_size": null}}}, {"quantity": "the mean over sites of the formation energy at charge +1, in eV", "methods_and_checks": ["Plane-wave PAW DFT in our DFT code, in periodic amorphous cells of about 72 metal atoms that a learned potential quenched and r²SCAN relaxed. r²SCAN found the structures, and the hybrids are single points there. DD-PBE0 has 1/ε∞ of exact exchange, and HISS is a double range-separated hybrid. Each site is an O that was chosen at random, apart from its cell's others. \"HSE06, relaxed\" is no single point, but has each structure converged again in HSE06. At each charge DFT relaxed starting structures about the site. Where a first round of those gave a form of the wanted sort, with an even number of electrons, a learned potential proposed more. The lowest form of that sort was taken, which needn't be the lowest in the cell. Where hops were searched, it then settled, step by step, into any lower minimum that it reaches with its charge kept, either over less than 0.2 eV or, if that minimum is no hop away, by a way no higher than its lowest hop. The film wasn't annealed about it. At −1 it's the ion N³⁻ at the chosen O's site, or within 2.5 Å of it. At 0 that N has one hole, and at +1 it's bonded to a neighbouring O, wherever the two then lie. A lone N with two holes, or one that is bonded to several O, wasn't searched. A single hole counts as trapped if two atoms have at least 0.45 of its spin in r²SCAN, by Hirshfeld's moments. r²SCAN tends to spread a hole, and to distort the film too little about it. It may find none where a hybrid would, and the hybrids' single points may bind one too weakly. That, or a missed form, would make the correlation energy U too low. A formation energy has the Fermi level at the same method's conduction edge, counts N from ½N₂ and O from ½O₂ at rest, and has Kumagai and Oba's correction for a charge's images. A level (q/q′) is the Fermi level at which those charges' lowest forms tie. Unless they say otherwise, levels are counted from the same method's conduction edge in the perfect cell, with its atoms at rest, so a positive one is in the band. The valence edge is that cell's highest filled level, and a level under it means that the holes would rather be in the band. Two charges' forms may lie at different places, and what is calculated from both then includes the energy of that move. A site that has no such form, as one that traps nothing, has no value. Two sites that lead to one form count once. The methods share their sites, so they can agree on a difference that is only the sites' scatter. At 30 sites of ten such defects in three compositions, r²SCAN's search was repeated with up to twice the starts and other random shakes. Of their 55 forms, 51 kept their energy within 0.05 eV. The other four differed by 0.3 to 0.5 eV (20 to 35% of r²SCAN's mean gap), two each way, so a search can miss a lower form. In cells four times as large, relaxed again in r²SCAN at the lower cutoff and with no new search, 55 formation energies moved by 0.13 eV, and 39 levels by 0.12 (root mean squares; both about 9% of that gap). Those of charged added O, of two holes and of two trapped electrons moved by up to 0.5. At the same structures, 16 r²SCAN levels differed in VASP by 0.04 eV, and 47 formation energies by 0.08 (root mean squares; 3 and 6% of that gap). From each method's conduction edge, 27 two-electron levels of added O, and of N, F or Cl in an O's place, lay on average 0.60 eV higher in r²SCAN than in the RPA with G₀W₀'s edge, and 0.42 higher in HSE06 (20 and 14% of G₀W₀'s gap). DD-PBE0's and HISS's differed from the RPA's by 2 and 4% of it (root mean squares). No energy or level of this defect in an amorphous film was compared with a measurement, so those and their trends with composition are unchecked. In crystals, the enthalpies of making Zn₃N₂, GaN and InN from their metals' oxides and N₂, with O₂ given off, were compared with measured ones, at 298 K and with r²SCAN's harmonic modes. HSE06's were 8% too low (0.39 eV for each N; a root mean square), which misses our bar of 0.2 eV, DD-PBE0's 8%, r²SCAN's 6% and HISS's 3%. HSE06's changes between metals were off by 22% of the measured changes, within our bar of 50%. In crystalline ZnO, the (0/−1) level's depth under the conduction edge was compared with a measured optical threshold. HSE06's was 45% too shallow (0.95 eV), which misses our bar of 0.3 eV, r²SCAN's 72%, DD-PBE0's 30% and HISS's 27%, though a threshold can overstate a level's depth. There HSE06 puts most of the neutral form's hole on N, as is observed. The level's change between oxides is unchecked. HSE06's gap of amorphous InGaZnO₄ is 21% under measured ones, and DD-PBE0's and HISS's are 8 to 9% over."], "members": [{"member": "In:Ga:Zn = 2:1:0, cooled at 10 K/ps", "note": "Over 16 of 16 sites, with a standard error of about 0.14.", "r²SCAN": 5.15, "HSE06": 5.2, "DD-PBE0": 5.55, "HISS": 5.82, "HSE06, relaxed": 5.24}, {"member": "In:Ga:Zn = 2:1:1, cooled at 10 K/ps", "note": "Over 15 of 16 sites, with a standard error of about 0.11.", "r²SCAN": 5.35, "HSE06": 5.46, "DD-PBE0": 5.86, "HISS": 6.11, "HSE06, relaxed": 5.5}, {"member": "In:Ga:Zn = 4:2:3, cooled at 10 K/ps", "note": "Over 11 of 12 sites, with a standard error of about 0.09.", "r²SCAN": 5.35, "HSE06": 5.49, "DD-PBE0": 5.89, "HISS": 6.14, "HSE06, relaxed": 5.5}, {"member": "In:Ga:Zn = 2:1:2, cooled at 10 K/ps", "note": "Over 13 of 14 sites, with a standard error of about 0.13.", "r²SCAN": 5.17, "HSE06": 5.29, "DD-PBE0": 5.67, "HISS": 5.92, "HSE06, relaxed": 5.3}, {"member": "In:Ga:Zn = 2:1:3, cooled at 10 K/ps", "note": "Over 14 of 14 sites, with a standard error of about 0.14.", "r²SCAN": 5.11, "HSE06": 5.23, "DD-PBE0": 5.59, "HISS": 5.86, "HSE06, relaxed": 5.25}], "agreement": {"margin": 0.2, "all methods": {"on_each_member's_sign": {"agree": 5, "disagree": 0}, "on_each_pair's_order": {"agree": 2, "disagree": 0, "too_close_to_tell": 8}}, "HSE06 against r²SCAN": {"on_each_member's_sign": {"agree": 5, "disagree": 0}, "on_each_pair's_order": {"agree": 2, "disagree": 0, "too_close_to_tell": 8}, "mean_difference": 0.108, "mean_absolute_difference_as_percent_of_the_mean_size": 2.1, "mean_absolute_difference_in_changes_between_members_as_percent_of_their_mean_size": null}, "DD-PBE0 against r²SCAN": {"on_each_member's_sign": {"agree": 5, "disagree": 0}, "on_each_pair's_order": {"agree": 2, "disagree": 0, "too_close_to_tell": 8}, "mean_difference": 0.486, "mean_absolute_difference_as_percent_of_the_mean_size": 9.3, "mean_absolute_difference_in_changes_between_members_as_percent_of_their_mean_size": null}, "HISS against r²SCAN": {"on_each_member's_sign": {"agree": 5, "disagree": 0}, "on_each_pair's_order": {"agree": 2, "disagree": 0, "too_close_to_tell": 8}, "mean_difference": 0.744, "mean_absolute_difference_as_percent_of_the_mean_size": 14.2, "mean_absolute_difference_in_changes_between_members_as_percent_of_their_mean_size": null}, "HSE06, relaxed against r²SCAN": {"on_each_member's_sign": {"agree": 5, "disagree": 0}, "on_each_pair's_order": {"agree": 2, "disagree": 0, "too_close_to_tell": 8}, "mean_difference": 0.132, "mean_absolute_difference_as_percent_of_the_mean_size": 2.5, "mean_absolute_difference_in_changes_between_members_as_percent_of_their_mean_size": null}}}, {"quantity": "the mean over sites of the formation energy at charge 0, in eV", "methods_and_checks": ["Plane-wave PAW DFT in our DFT code, in periodic amorphous cells of about 72 metal atoms that a learned potential quenched and r²SCAN relaxed. r²SCAN found the structures, and the hybrids are single points there. DD-PBE0 has 1/ε∞ of exact exchange, and HISS is a double range-separated hybrid. Each site is an O that was chosen at random, apart from its cell's others. \"HSE06, relaxed\" is no single point, but has each structure converged again in HSE06. At each charge DFT relaxed starting structures about the site. Where a first round of those gave a form of the wanted sort, with an even number of electrons, a learned potential proposed more. The lowest form of that sort was taken, which needn't be the lowest in the cell. Where hops were searched, it then settled, step by step, into any lower minimum that it reaches with its charge kept, either over less than 0.2 eV or, if that minimum is no hop away, by a way no higher than its lowest hop. The film wasn't annealed about it. At −1 it's the ion N³⁻ at the chosen O's site, or within 2.5 Å of it. At 0 that N has one hole, and at +1 it's bonded to a neighbouring O, wherever the two then lie. A lone N with two holes, or one that is bonded to several O, wasn't searched. A single hole counts as trapped if two atoms have at least 0.45 of its spin in r²SCAN, by Hirshfeld's moments. r²SCAN tends to spread a hole, and to distort the film too little about it. It may find none where a hybrid would, and the hybrids' single points may bind one too weakly. That, or a missed form, would make the correlation energy U too low. A formation energy has the Fermi level at the same method's conduction edge, counts N from ½N₂ and O from ½O₂ at rest, and has Kumagai and Oba's correction for a charge's images. A level (q/q′) is the Fermi level at which those charges' lowest forms tie. Unless they say otherwise, levels are counted from the same method's conduction edge in the perfect cell, with its atoms at rest, so a positive one is in the band. The valence edge is that cell's highest filled level, and a level under it means that the holes would rather be in the band. Two charges' forms may lie at different places, and what is calculated from both then includes the energy of that move. A site that has no such form, as one that traps nothing, has no value. Two sites that lead to one form count once. The methods share their sites, so they can agree on a difference that is only the sites' scatter. At 30 sites of ten such defects in three compositions, r²SCAN's search was repeated with up to twice the starts and other random shakes. Of their 55 forms, 51 kept their energy within 0.05 eV. The other four differed by 0.3 to 0.5 eV (20 to 35% of r²SCAN's mean gap), two each way, so a search can miss a lower form. In cells four times as large, relaxed again in r²SCAN at the lower cutoff and with no new search, 55 formation energies moved by 0.13 eV, and 39 levels by 0.12 (root mean squares; both about 9% of that gap). Those of charged added O, of two holes and of two trapped electrons moved by up to 0.5. At the same structures, 16 r²SCAN levels differed in VASP by 0.04 eV, and 47 formation energies by 0.08 (root mean squares; 3 and 6% of that gap). From each method's conduction edge, 27 two-electron levels of added O, and of N, F or Cl in an O's place, lay on average 0.60 eV higher in r²SCAN than in the RPA with G₀W₀'s edge, and 0.42 higher in HSE06 (20 and 14% of G₀W₀'s gap). DD-PBE0's and HISS's differed from the RPA's by 2 and 4% of it (root mean squares). No energy or level of this defect in an amorphous film was compared with a measurement, so those and their trends with composition are unchecked. In crystals, the enthalpies of making Zn₃N₂, GaN and InN from their metals' oxides and N₂, with O₂ given off, were compared with measured ones, at 298 K and with r²SCAN's harmonic modes. HSE06's were 8% too low (0.39 eV for each N; a root mean square), which misses our bar of 0.2 eV, DD-PBE0's 8%, r²SCAN's 6% and HISS's 3%. HSE06's changes between metals were off by 22% of the measured changes, within our bar of 50%. In crystalline ZnO, the (0/−1) level's depth under the conduction edge was compared with a measured optical threshold. HSE06's was 45% too shallow (0.95 eV), which misses our bar of 0.3 eV, r²SCAN's 72%, DD-PBE0's 30% and HISS's 27%, though a threshold can overstate a level's depth. There HSE06 puts most of the neutral form's hole on N, as is observed. The level's change between oxides is unchecked. HSE06's gap of amorphous InGaZnO₄ is 21% under measured ones, and DD-PBE0's and HISS's are 8 to 9% over."], "members": [{"member": "In:Ga:Zn = 2:1:0, cooled at 10 K/ps", "note": "Over 14 of 16 sites, with a standard error of about 0.04.", "r²SCAN": 4.65, "HSE06": 4.69, "DD-PBE0": 4.69, "HISS": 4.76, "HSE06, relaxed": 4.69}, {"member": "In:Ga:Zn = 2:1:1, cooled at 10 K/ps", "note": "Over 16 of 16 sites, with a standard error of about 0.06.", "r²SCAN": 4.67, "HSE06": 4.78, "DD-PBE0": 4.8, "HISS": 4.91, "HSE06, relaxed": 4.77}, {"member": "In:Ga:Zn = 4:2:3, cooled at 10 K/ps", "note": "Over 12 of 12 sites, with a standard error of about 0.06.", "r²SCAN": 4.6, "HSE06": 4.7, "DD-PBE0": 4.71, "HISS": 4.8, "HSE06, relaxed": 4.69}, {"member": "In:Ga:Zn = 2:1:2, cooled at 10 K/ps", "note": "Over 12 of 14 sites, with a standard error of about 0.04.", "r²SCAN": 4.63, "HSE06": 4.73, "DD-PBE0": 4.74, "HISS": 4.84, "HSE06, relaxed": 4.72}, {"member": "In:Ga:Zn = 2:1:3, cooled at 10 K/ps", "note": "Over 12 of 14 sites, with a standard error of about 0.06.", "r²SCAN": 4.6, "HSE06": 4.72, "DD-PBE0": 4.73, "HISS": 4.82, "HSE06, relaxed": 4.71}], "agreement": {"margin": 0.09, "all methods": {"on_each_member's_sign": {"agree": 5, "disagree": 0}, "on_each_pair's_order": {"agree": 0, "disagree": 0, "too_close_to_tell": 10}}, "HSE06 against r²SCAN": {"on_each_member's_sign": {"agree": 5, "disagree": 0}, "on_each_pair's_order": {"agree": 0, "disagree": 0, "too_close_to_tell": 10}, "mean_difference": 0.094, "mean_absolute_difference_as_percent_of_the_mean_size": 2.0, "mean_absolute_difference_in_changes_between_members_as_percent_of_their_mean_size": null}, "DD-PBE0 against r²SCAN": {"on_each_member's_sign": {"agree": 5, "disagree": 0}, "on_each_pair's_order": {"agree": 0, "disagree": 0, "too_close_to_tell": 10}, "mean_difference": 0.104, "mean_absolute_difference_as_percent_of_the_mean_size": 2.2, "mean_absolute_difference_in_changes_between_members_as_percent_of_their_mean_size": null}, "HISS against r²SCAN": {"on_each_member's_sign": {"agree": 5, "disagree": 0}, "on_each_pair's_order": {"agree": 0, "disagree": 0, "too_close_to_tell": 10}, "mean_difference": 0.196, "mean_absolute_difference_as_percent_of_the_mean_size": 4.2, "mean_absolute_difference_in_changes_between_members_as_percent_of_their_mean_size": null}, "HSE06, relaxed against r²SCAN": {"on_each_member's_sign": {"agree": 5, "disagree": 0}, "on_each_pair's_order": {"agree": 0, "disagree": 0, "too_close_to_tell": 10}, "mean_difference": 0.086, "mean_absolute_difference_as_percent_of_the_mean_size": 1.9, "mean_absolute_difference_in_changes_between_members_as_percent_of_their_mean_size": null}}}, {"quantity": "the mean over sites of the formation energy at charge −1, in eV", "methods_and_checks": ["Plane-wave PAW DFT in our DFT code, in periodic amorphous cells of about 72 metal atoms that a learned potential quenched and r²SCAN relaxed. r²SCAN found the structures, and the hybrids are single points there. DD-PBE0 has 1/ε∞ of exact exchange, and HISS is a double range-separated hybrid. Each site is an O that was chosen at random, apart from its cell's others. \"HSE06, relaxed\" is no single point, but has each structure converged again in HSE06. At each charge DFT relaxed starting structures about the site. Where a first round of those gave a form of the wanted sort, with an even number of electrons, a learned potential proposed more. The lowest form of that sort was taken, which needn't be the lowest in the cell. Where hops were searched, it then settled, step by step, into any lower minimum that it reaches with its charge kept, either over less than 0.2 eV or, if that minimum is no hop away, by a way no higher than its lowest hop. The film wasn't annealed about it. At −1 it's the ion N³⁻ at the chosen O's site, or within 2.5 Å of it. At 0 that N has one hole, and at +1 it's bonded to a neighbouring O, wherever the two then lie. A lone N with two holes, or one that is bonded to several O, wasn't searched. A single hole counts as trapped if two atoms have at least 0.45 of its spin in r²SCAN, by Hirshfeld's moments. r²SCAN tends to spread a hole, and to distort the film too little about it. It may find none where a hybrid would, and the hybrids' single points may bind one too weakly. That, or a missed form, would make the correlation energy U too low. A formation energy has the Fermi level at the same method's conduction edge, counts N from ½N₂ and O from ½O₂ at rest, and has Kumagai and Oba's correction for a charge's images. A level (q/q′) is the Fermi level at which those charges' lowest forms tie. Unless they say otherwise, levels are counted from the same method's conduction edge in the perfect cell, with its atoms at rest, so a positive one is in the band. The valence edge is that cell's highest filled level, and a level under it means that the holes would rather be in the band. Two charges' forms may lie at different places, and what is calculated from both then includes the energy of that move. A site that has no such form, as one that traps nothing, has no value. Two sites that lead to one form count once. The methods share their sites, so they can agree on a difference that is only the sites' scatter. At 30 sites of ten such defects in three compositions, r²SCAN's search was repeated with up to twice the starts and other random shakes. Of their 55 forms, 51 kept their energy within 0.05 eV. The other four differed by 0.3 to 0.5 eV (20 to 35% of r²SCAN's mean gap), two each way, so a search can miss a lower form. In cells four times as large, relaxed again in r²SCAN at the lower cutoff and with no new search, 55 formation energies moved by 0.13 eV, and 39 levels by 0.12 (root mean squares; both about 9% of that gap). Those of charged added O, of two holes and of two trapped electrons moved by up to 0.5. At the same structures, 16 r²SCAN levels differed in VASP by 0.04 eV, and 47 formation energies by 0.08 (root mean squares; 3 and 6% of that gap). From each method's conduction edge, 27 two-electron levels of added O, and of N, F or Cl in an O's place, lay on average 0.60 eV higher in r²SCAN than in the RPA with G₀W₀'s edge, and 0.42 higher in HSE06 (20 and 14% of G₀W₀'s gap). DD-PBE0's and HISS's differed from the RPA's by 2 and 4% of it (root mean squares). No energy or level of this defect in an amorphous film was compared with a measurement, so those and their trends with composition are unchecked. In crystals, the enthalpies of making Zn₃N₂, GaN and InN from their metals' oxides and N₂, with O₂ given off, were compared with measured ones, at 298 K and with r²SCAN's harmonic modes. HSE06's were 8% too low (0.39 eV for each N; a root mean square), which misses our bar of 0.2 eV, DD-PBE0's 8%, r²SCAN's 6% and HISS's 3%. HSE06's changes between metals were off by 22% of the measured changes, within our bar of 50%. In crystalline ZnO, the (0/−1) level's depth under the conduction edge was compared with a measured optical threshold. HSE06's was 45% too shallow (0.95 eV), which misses our bar of 0.3 eV, r²SCAN's 72%, DD-PBE0's 30% and HISS's 27%, though a threshold can overstate a level's depth. There HSE06 puts most of the neutral form's hole on N, as is observed. The level's change between oxides is unchecked. HSE06's gap of amorphous InGaZnO₄ is 21% under measured ones, and DD-PBE0's and HISS's are 8 to 9% over."], "members": [{"member": "In:Ga:Zn = 2:1:0, cooled at 10 K/ps", "note": "Over 15 of 16 sites, with a standard error of about 0.06.", "r²SCAN": 4.34, "HSE06": 4.1, "DD-PBE0": 3.78, "HISS": 3.87, "HSE06, relaxed": 4.07}, {"member": "In:Ga:Zn = 2:1:1, cooled at 10 K/ps", "note": "Over 16 of 16 sites, with a standard error of about 0.07.", "r²SCAN": 4.17, "HSE06": 3.96, "DD-PBE0": 3.62, "HISS": 3.79, "HSE06, relaxed": 3.92}, {"member": "In:Ga:Zn = 4:2:3, cooled at 10 K/ps", "note": "Over 12 of 12 sites, with a standard error of about 0.10.", "r²SCAN": 4.18, "HSE06": 3.99, "DD-PBE0": 3.65, "HISS": 3.87, "HSE06, relaxed": 3.95}, {"member": "In:Ga:Zn = 2:1:2, cooled at 10 K/ps", "note": "Over 13 of 14 sites, with a standard error of about 0.08.", "r²SCAN": 4.19, "HSE06": 3.96, "DD-PBE0": 3.62, "HISS": 3.77, "HSE06, relaxed": 3.92}, {"member": "In:Ga:Zn = 2:1:3, cooled at 10 K/ps", "note": "Over 14 of 14 sites, with a standard error of about 0.09.", "r²SCAN": 4.29, "HSE06": 4.07, "DD-PBE0": 3.75, "HISS": 3.92, "HSE06, relaxed": 4.03}], "agreement": {"margin": 0.14, "all methods": {"on_each_member's_sign": {"agree": 5, "disagree": 0}, "on_each_pair's_order": {"agree": 0, "disagree": 0, "too_close_to_tell": 10}}, "HSE06 against r²SCAN": {"on_each_member's_sign": {"agree": 5, "disagree": 0}, "on_each_pair's_order": {"agree": 0, "disagree": 0, "too_close_to_tell": 10}, "mean_difference": -0.218, "mean_absolute_difference_as_percent_of_the_mean_size": 5.1, "mean_absolute_difference_in_changes_between_members_as_percent_of_their_mean_size": null}, "DD-PBE0 against r²SCAN": {"on_each_member's_sign": {"agree": 5, "disagree": 0}, "on_each_pair's_order": {"agree": 2, "disagree": 0, "too_close_to_tell": 8}, "mean_difference": -0.55, "mean_absolute_difference_as_percent_of_the_mean_size": 13.0, "mean_absolute_difference_in_changes_between_members_as_percent_of_their_mean_size": null}, "HISS against r²SCAN": {"on_each_member's_sign": {"agree": 5, "disagree": 0}, "on_each_pair's_order": {"agree": 0, "disagree": 0, "too_close_to_tell": 10}, "mean_difference": -0.39, "mean_absolute_difference_as_percent_of_the_mean_size": 9.2, "mean_absolute_difference_in_changes_between_members_as_percent_of_their_mean_size": null}, "HSE06, relaxed against r²SCAN": {"on_each_member's_sign": {"agree": 5, "disagree": 0}, "on_each_pair's_order": {"agree": 2, "disagree": 0, "too_close_to_tell": 8}, "mean_difference": -0.256, "mean_absolute_difference_as_percent_of_the_mean_size": 6.0, "mean_absolute_difference_in_changes_between_members_as_percent_of_their_mean_size": null}}}, {"quantity": "the mean over sites of the energy of filling the same site's vacancy from ½N₂, from charge 0 to −1, with electrons at the conduction edge, in eV", "methods_and_checks": ["Plane-wave PAW DFT in our DFT code, in periodic amorphous cells of about 72 metal atoms that a learned potential quenched and r²SCAN relaxed. r²SCAN found the structures, and the hybrids are single points there. DD-PBE0 has 1/ε∞ of exact exchange, and HISS is a double range-separated hybrid. Each site is an O that was chosen at random, apart from its cell's others. \"HSE06, relaxed\" is no single point, but has each structure converged again in HSE06. At each charge DFT relaxed starting structures about the site. Where a first round of those gave a form of the wanted sort, with an even number of electrons, a learned potential proposed more. The lowest form of that sort was taken, which needn't be the lowest in the cell. Where hops were searched, it then settled, step by step, into any lower minimum that it reaches with its charge kept, either over less than 0.2 eV or, if that minimum is no hop away, by a way no higher than its lowest hop. The film wasn't annealed about it. At −1 it's the ion N³⁻ at the chosen O's site, or within 2.5 Å of it. At 0 that N has one hole, and at +1 it's bonded to a neighbouring O, wherever the two then lie. A lone N with two holes, or one that is bonded to several O, wasn't searched. A single hole counts as trapped if two atoms have at least 0.45 of its spin in r²SCAN, by Hirshfeld's moments. r²SCAN tends to spread a hole, and to distort the film too little about it. It may find none where a hybrid would, and the hybrids' single points may bind one too weakly. That, or a missed form, would make the correlation energy U too low. A formation energy has the Fermi level at the same method's conduction edge, counts N from ½N₂ and O from ½O₂ at rest, and has Kumagai and Oba's correction for a charge's images. A level (q/q′) is the Fermi level at which those charges' lowest forms tie. Unless they say otherwise, levels are counted from the same method's conduction edge in the perfect cell, with its atoms at rest, so a positive one is in the band. The valence edge is that cell's highest filled level, and a level under it means that the holes would rather be in the band. Two charges' forms may lie at different places, and what is calculated from both then includes the energy of that move. A site that has no such form, as one that traps nothing, has no value. Two sites that lead to one form count once. The methods share their sites, so they can agree on a difference that is only the sites' scatter. At 30 sites of ten such defects in three compositions, r²SCAN's search was repeated with up to twice the starts and other random shakes. Of their 55 forms, 51 kept their energy within 0.05 eV. The other four differed by 0.3 to 0.5 eV (20 to 35% of r²SCAN's mean gap), two each way, so a search can miss a lower form. In cells four times as large, relaxed again in r²SCAN at the lower cutoff and with no new search, 55 formation energies moved by 0.13 eV, and 39 levels by 0.12 (root mean squares; both about 9% of that gap). Those of charged added O, of two holes and of two trapped electrons moved by up to 0.5. At the same structures, 16 r²SCAN levels differed in VASP by 0.04 eV, and 47 formation energies by 0.08 (root mean squares; 3 and 6% of that gap). From each method's conduction edge, 27 two-electron levels of added O, and of N, F or Cl in an O's place, lay on average 0.60 eV higher in r²SCAN than in the RPA with G₀W₀'s edge, and 0.42 higher in HSE06 (20 and 14% of G₀W₀'s gap). DD-PBE0's and HISS's differed from the RPA's by 2 and 4% of it (root mean squares). No energy or level of this defect in an amorphous film was compared with a measurement, so those and their trends with composition are unchecked. In crystals, the enthalpies of making Zn₃N₂, GaN and InN from their metals' oxides and N₂, with O₂ given off, were compared with measured ones, at 298 K and with r²SCAN's harmonic modes. HSE06's were 8% too low (0.39 eV for each N; a root mean square), which misses our bar of 0.2 eV, DD-PBE0's 8%, r²SCAN's 6% and HISS's 3%. HSE06's changes between metals were off by 22% of the measured changes, within our bar of 50%. In crystalline ZnO, the (0/−1) level's depth under the conduction edge was compared with a measured optical threshold. HSE06's was 45% too shallow (0.95 eV), which misses our bar of 0.3 eV, r²SCAN's 72%, DD-PBE0's 30% and HISS's 27%, though a threshold can overstate a level's depth. There HSE06 puts most of the neutral form's hole on N, as is observed. The level's change between oxides is unchecked. HSE06's gap of amorphous InGaZnO₄ is 21% under measured ones, and DD-PBE0's and HISS's are 8 to 9% over."], "members": [{"member": "In:Ga:Zn = 2:1:0, cooled at 10 K/ps", "note": "Over 9 of 16 sites, with a standard error of about 0.22. Those that have it needn't be typical.", "r²SCAN": 0.57, "HSE06": 0.58, "DD-PBE0": 0.21, "HISS": -0.11, "HSE06, relaxed": 0.54}, {"member": "In:Ga:Zn = 2:1:1, cooled at 10 K/ps", "note": "Over 15 of 16 sites, with a standard error of about 0.14.", "r²SCAN": 0.5, "HSE06": 0.48, "DD-PBE0": 0.08, "HISS": -0.16, "HSE06, relaxed": 0.43}, {"member": "In:Ga:Zn = 4:2:3, cooled at 10 K/ps", "note": "Over 10 of 12 sites, with a standard error of about 0.22.", "r²SCAN": 0.47, "HSE06": 0.46, "DD-PBE0": 0.07, "HISS": -0.13, "HSE06, relaxed": 0.44}, {"member": "In:Ga:Zn = 2:1:2, cooled at 10 K/ps", "note": "Over 12 of 14 sites, with a standard error of about 0.14.", "r²SCAN": 0.42, "HSE06": 0.4, "DD-PBE0": 0.02, "HISS": -0.23, "HSE06, relaxed": 0.37}, {"member": "In:Ga:Zn = 2:1:3, cooled at 10 K/ps", "note": "Over 11 of 14 sites, with a standard error of about 0.14. Those that have it needn't be typical.", "r²SCAN": 0.85, "HSE06": 0.84, "DD-PBE0": 0.48, "HISS": 0.21, "HSE06, relaxed": 0.81}], "agreement": {"margin": 0.31, "all methods": {"on_each_member's_sign": {"agree": 0, "disagree": 0, "too_close_to_tell": 5}, "on_each_pair's_order": {"agree": 3, "disagree": 0, "too_close_to_tell": 7}}, "HSE06 against r²SCAN": {"on_each_member's_sign": {"agree": 5, "disagree": 0}, "on_each_pair's_order": {"agree": 3, "disagree": 0, "too_close_to_tell": 7}, "mean_difference": -0.01, "mean_absolute_difference_as_percent_of_the_mean_size": 2.5, "mean_absolute_difference_in_changes_between_members_as_percent_of_their_mean_size": null}, "DD-PBE0 against r²SCAN": {"on_each_member's_sign": {"agree": 1, "disagree": 0, "too_close_to_tell": 4}, "on_each_pair's_order": {"agree": 3, "disagree": 0, "too_close_to_tell": 7}, "mean_difference": -0.39, "mean_absolute_difference_as_percent_of_the_mean_size": 69.4, "mean_absolute_difference_in_changes_between_members_as_percent_of_their_mean_size": null}, "HISS against r²SCAN": {"on_each_member's_sign": {"agree": 0, "disagree": 0, "too_close_to_tell": 5}, "on_each_pair's_order": {"agree": 3, "disagree": 0, "too_close_to_tell": 7}, "mean_difference": -0.646, "mean_absolute_difference_as_percent_of_the_mean_size": 114.9, "mean_absolute_difference_in_changes_between_members_as_percent_of_their_mean_size": null}, "HSE06, relaxed against r²SCAN": {"on_each_member's_sign": {"agree": 5, "disagree": 0}, "on_each_pair's_order": {"agree": 3, "disagree": 0, "too_close_to_tell": 7}, "mean_difference": -0.044, "mean_absolute_difference_as_percent_of_the_mean_size": 7.8, "mean_absolute_difference_in_changes_between_members_as_percent_of_their_mean_size": null}}}, {"quantity": "the mean over sites of the energy of filling the same site's vacancy from ½N₂, from charge +2 to −1, with electrons at the conduction edge, in eV", "methods_and_checks": ["Plane-wave PAW DFT in our DFT code, in periodic amorphous cells of about 72 metal atoms that a learned potential quenched and r²SCAN relaxed. r²SCAN found the structures, and the hybrids are single points there. DD-PBE0 has 1/ε∞ of exact exchange, and HISS is a double range-separated hybrid. Each site is an O that was chosen at random, apart from its cell's others. \"HSE06, relaxed\" is no single point, but has each structure converged again in HSE06. At each charge DFT relaxed starting structures about the site. Where a first round of those gave a form of the wanted sort, with an even number of electrons, a learned potential proposed more. The lowest form of that sort was taken, which needn't be the lowest in the cell. Where hops were searched, it then settled, step by step, into any lower minimum that it reaches with its charge kept, either over less than 0.2 eV or, if that minimum is no hop away, by a way no higher than its lowest hop. The film wasn't annealed about it. At −1 it's the ion N³⁻ at the chosen O's site, or within 2.5 Å of it. At 0 that N has one hole, and at +1 it's bonded to a neighbouring O, wherever the two then lie. A lone N with two holes, or one that is bonded to several O, wasn't searched. A single hole counts as trapped if two atoms have at least 0.45 of its spin in r²SCAN, by Hirshfeld's moments. r²SCAN tends to spread a hole, and to distort the film too little about it. It may find none where a hybrid would, and the hybrids' single points may bind one too weakly. That, or a missed form, would make the correlation energy U too low. A formation energy has the Fermi level at the same method's conduction edge, counts N from ½N₂ and O from ½O₂ at rest, and has Kumagai and Oba's correction for a charge's images. A level (q/q′) is the Fermi level at which those charges' lowest forms tie. Unless they say otherwise, levels are counted from the same method's conduction edge in the perfect cell, with its atoms at rest, so a positive one is in the band. The valence edge is that cell's highest filled level, and a level under it means that the holes would rather be in the band. Two charges' forms may lie at different places, and what is calculated from both then includes the energy of that move. A site that has no such form, as one that traps nothing, has no value. Two sites that lead to one form count once. The methods share their sites, so they can agree on a difference that is only the sites' scatter. At 30 sites of ten such defects in three compositions, r²SCAN's search was repeated with up to twice the starts and other random shakes. Of their 55 forms, 51 kept their energy within 0.05 eV. The other four differed by 0.3 to 0.5 eV (20 to 35% of r²SCAN's mean gap), two each way, so a search can miss a lower form. In cells four times as large, relaxed again in r²SCAN at the lower cutoff and with no new search, 55 formation energies moved by 0.13 eV, and 39 levels by 0.12 (root mean squares; both about 9% of that gap). Those of charged added O, of two holes and of two trapped electrons moved by up to 0.5. At the same structures, 16 r²SCAN levels differed in VASP by 0.04 eV, and 47 formation energies by 0.08 (root mean squares; 3 and 6% of that gap). From each method's conduction edge, 27 two-electron levels of added O, and of N, F or Cl in an O's place, lay on average 0.60 eV higher in r²SCAN than in the RPA with G₀W₀'s edge, and 0.42 higher in HSE06 (20 and 14% of G₀W₀'s gap). DD-PBE0's and HISS's differed from the RPA's by 2 and 4% of it (root mean squares). No energy or level of this defect in an amorphous film was compared with a measurement, so those and their trends with composition are unchecked. In crystals, the enthalpies of making Zn₃N₂, GaN and InN from their metals' oxides and N₂, with O₂ given off, were compared with measured ones, at 298 K and with r²SCAN's harmonic modes. HSE06's were 8% too low (0.39 eV for each N; a root mean square), which misses our bar of 0.2 eV, DD-PBE0's 8%, r²SCAN's 6% and HISS's 3%. HSE06's changes between metals were off by 22% of the measured changes, within our bar of 50%. In crystalline ZnO, the (0/−1) level's depth under the conduction edge was compared with a measured optical threshold. HSE06's was 45% too shallow (0.95 eV), which misses our bar of 0.3 eV, r²SCAN's 72%, DD-PBE0's 30% and HISS's 27%, though a threshold can overstate a level's depth. There HSE06 puts most of the neutral form's hole on N, as is observed. The level's change between oxides is unchecked. HSE06's gap of amorphous InGaZnO₄ is 21% under measured ones, and DD-PBE0's and HISS's are 8 to 9% over."], "members": [{"member": "In:Ga:Zn = 2:1:0, cooled at 10 K/ps", "note": "Over 9 of 16 sites, with a standard error of about 0.23. Those that have it needn't be typical.", "r²SCAN": 1.42, "HSE06": 1.11, "DD-PBE0": 0.08, "HISS": -0.18, "HSE06, relaxed": 0.99}, {"member": "In:Ga:Zn = 2:1:1, cooled at 10 K/ps", "note": "Over 15 of 16 sites, with a standard error of about 0.17.", "r²SCAN": 0.82, "HSE06": 0.39, "DD-PBE0": -0.73, "HISS": -0.91, "HSE06, relaxed": 0.28}, {"member": "In:Ga:Zn = 4:2:3, cooled at 10 K/ps", "note": "Over 8 of 12 sites, with a standard error of about 0.29. Those that have it needn't be typical.", "r²SCAN": 1.06, "HSE06": 0.63, "DD-PBE0": -0.48, "HISS": -0.63, "HSE06, relaxed": 0.53}, {"member": "In:Ga:Zn = 2:1:2, cooled at 10 K/ps", "note": "Over 13 of 14 sites, with a standard error of about 0.22.", "r²SCAN": 0.94, "HSE06": 0.56, "DD-PBE0": -0.53, "HISS": -0.66}, {"member": "In:Ga:Zn = 2:1:3, cooled at 10 K/ps", "note": "Over 10 of 14 sites, with a standard error of about 0.22. Those that have it needn't be typical.", "r²SCAN": 1.49, "HSE06": 1.1, "DD-PBE0": 0.07, "HISS": -0.12, "HSE06, relaxed": 1.0}], "agreement": {"margin": 0.41, "all methods": {"on_each_member's_sign": {"agree": 0, "disagree": 3, "too_close_to_tell": 2}, "on_each_pair's_order": {"agree": 5, "disagree": 0, "too_close_to_tell": 5}}, "HSE06 against r²SCAN": {"on_each_member's_sign": {"agree": 4, "disagree": 0, "too_close_to_tell": 1}, "on_each_pair's_order": {"agree": 5, "disagree": 0, "too_close_to_tell": 5}, "mean_difference": -0.388, "mean_absolute_difference_as_percent_of_the_mean_size": 33.9, "mean_absolute_difference_in_changes_between_members_as_percent_of_their_mean_size": null}, "DD-PBE0 against r²SCAN": {"on_each_member's_sign": {"agree": 0, "disagree": 3, "too_close_to_tell": 2}, "on_each_pair's_order": {"agree": 5, "disagree": 0, "too_close_to_tell": 5}, "mean_difference": -1.46, "mean_absolute_difference_as_percent_of_the_mean_size": 127.7, "mean_absolute_difference_in_changes_between_members_as_percent_of_their_mean_size": null}, "HISS against r²SCAN": {"on_each_member's_sign": {"agree": 0, "disagree": 3, "too_close_to_tell": 2}, "on_each_pair's_order": {"agree": 5, "disagree": 0, "too_close_to_tell": 5}, "mean_difference": -1.65, "mean_absolute_difference_as_percent_of_the_mean_size": 143.6, "mean_absolute_difference_in_changes_between_members_as_percent_of_their_mean_size": null}, "HSE06, relaxed against r²SCAN": {"on_each_member's_sign": {"agree": 3, "disagree": 0, "too_close_to_tell": 1}, "on_each_pair's_order": {"agree": 3, "disagree": 0, "too_close_to_tell": 3}, "mean_difference": -0.497, "mean_absolute_difference_as_percent_of_the_mean_size": 41.5, "mean_absolute_difference_in_changes_between_members_as_percent_of_their_mean_size": null}}}]}